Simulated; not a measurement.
{"formula": "Na4SiO4", "space_group": "P-1", "property": "large polarons", "method": {"name": "r²SCAN, by Fröhlich's model and Feynman's solution of it, from the band masses, the Born charges and the vibrations at Γ", "program": "dft", "known_error": "In our tests on six simple semiconductors and halides, the electrons' coupling lay within 20% of the value that follows from measurements in five (listed by Devreese, arXiv:cond-mat/0004497) and was half of it in CuCl (whose measured phonon we took from memory), and holes, edges of d or f bands and compounds of Pb, Bi or Po weren't tested."}, "notes": ["Masses are in electron masses, at the polar phonons' energy from each band edge, and α is the Fröhlich coupling. The model leaves out short-range forces, which can trap a carrier whatever its α.", "Here k is in the reciprocal vectors of the cell that is given.", "The remaining notes are on the crystal's structure and ground state.", "The gap in r²SCAN is typically 20 to 30% too narrow, by our tests."], "caution": "Some of these results are doubtful; see the notes after them.", "values": {"electron_frohlich_coupling": 2.93, "electron_polaron_binding_meV": 165, "electron_polaron_mass_m_e": 0.88, "hole_frohlich_coupling": null, "hole_polaron_binding_meV": null, "hole_polaron_mass_m_e": null, "mean_longitudinal_polar_phonon_meV": 54}, "structure": {"cell": {"a": 5.554, "b": 5.561, "c": 8.387, "alpha": 71.81, "beta": 80.85, "gamma": 67.52}, "sites": [["Na", "2i", 0.2315, 0.4825, 0.0622], ["Na", "2i", 0.2362, 0.597, 0.67], ["Na", "2i", 0.2566, 0.2357, 0.4814], ["Na", "2i", 0.2665, 0.0457, 0.8901], ["Si", "2i", 0.2242, 0.843, 0.252], ["O", "2i", 0.0419, 0.15, 0.1479], ["O", "2i", 0.0414, 0.6534, 0.3061], ["O", "2i", 0.3537, 0.8466, 0.4129], ["O", "2i", 0.4638, 0.7089, 0.1255]], "relaxed_in": "r²SCAN", "starting_structure": "a calculated one from the Materials Project"}, "ground_state": {"method": "r²SCAN", "program": "dft", "energy_above_hull_meV_per_atom": 0, "magnetic_order": "none"}, "notes_on_the_results": {"notes": ["ε∞ is 2.39 and ε₀ is 6.22, and 1/ε∞ − 1/ε₀, as a mean over directions, is 0.257. The longitudinal polar modes that screen most lie between 27 and 118 meV. One mean stands for them only roughly.", "Electrons, at Γ: the conductivity mass is 0.48, and α uses ⟨√m⟩² = 0.48. Summed over the polar modes, α is 2.93, and with a mean phonon of 54 meV the length √(ħ/2mω) is 12.1 Å. The polaron is bound by 165 meV, and its mass is 0.88.", "Holes, at the zone-boundary point k = (0.5, 0, 0.5): the conductivity mass is 7.6, and α uses ⟨√m⟩² = 9.4. Summed over the polar modes, α is 12.93, and with a mean phonon of 54 meV the length √(ħ/2mω) is 2.7 Å. The polaron is bound by 1120 meV, and its mass is 10000. With the band's anisotropy, the coupling is taken to add to the polaron's mass as α = 16.85 would in a round band. By direction and band, the masses run from about 4.2 to 33 or more, so one mass stands for them only roughly. The polaron's binding and mass are unsure, since so strongly coupled a carrier may well trap itself and hop, which a large polaron's model doesn't describe. None of these numbers for the holes counts as a value, since in r²SCAN another valley at a point near k = (0.23, 0.33, 0.47), or a flat stretch of the band, lies within 0.05 eV of their edge, and the model leaves that out."]}, "run_times": {"this_property": ["r²SCAN DFPT Γ-point phonons, permittivity and Born charges with their ground state (18 atoms, 48 k-points, further k-points of its own for the field's response): 5 s on one H100 GPU.", "r²SCAN single point with band energies, 5 runs (18 atoms, 48 k-points): from 7 s (bands at 30 k-points) to 12 s (bands at 189 k-points) on 16 vCPUs (AMD EPYC), summing to 45 s.", "Together these used 12 vCPU-minutes and 5 s of an H100."]}}